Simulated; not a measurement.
{"material": "amorphous HfAl₂O₅", "defect": "As in place of Al", "method": "These results are calculated by density functional theory, in the hybrid HSE06 unless a key names another functional. The film is modelled by 6 periodic cells, with no surface, which were chosen from 8 for a low energy and a wide gap. First the learned potential PET-MAD-S 1.6 quenched them from the melt at about 70 K/ps, with springs to keep hot anions from pairing. r²SCAN then aged each by keeping whichever of over 100 local disturbances lowered it, and r²SCAN+rVV10 relaxed it to zero stress. Plain r²SCAN then relaxed its atoms once more. Each site is a random Al atom of a cell. The film only relaxes about the defect, and isn't melted or annealed with it, so an impurity that was there during growth may be bonded otherwise. Our plane-wave PAW DFT code relaxed each charge at fixed volume and spin, first in r²SCAN (500 eV) from distorted starts and from the neighbouring charges' structures, and then in HSE06 (450 eV) from the best of those, at the k-point (¼, ¼, ¼), with Γ too for the band edges. Spin–orbit coupling and zero-point motion are left out. Charged cells have Kumagai and Oba's correction, and vertical levels that of Gake et al., both in our own code, with the film's dielectric constants from perturbation theory in r²SCAN, at Γ in one to three of its cells.", "known_error": "In our tests, mostly on vacancies, H and main-group guests in oxides and nitrides, a site's thermodynamic level in HSE06 moved by 0.05 eV in VASP at the same structures (root mean square), by 0.2 in a cell four times as large, and by 0.2 with 60% more starts, which moved a mean of six sites by 0.1. Most hardly moved, and a few by 1 eV or more. Those starts moved HSE06's vertical levels by 0.4 eV, and formation energies in both HSE06 and r²SCAN by 0.2, apart from two sites in Si₃N₄. Where we compared them, HSE06's gaps of such cells lay from about 1.5 eV under measured ones (SiO₂ and AlN) to about 1 over (Nb₂O₅), so whether a level near an edge is in a real film's gap isn't settled.", "check_against_measurements": "In HSE06, eleven vertical levels in amorphous oxides were 0.9 eV from measured absorption, photoemission and detrapping energies (root mean square), which misses our bar of 0.6, though an absorption also has the attraction that these leave out. The error in a change was 1.2 eV, against 2.1 for predicting none. HSE06's thermodynamic levels in two silicate glasses failed against redox potentials in melts: under 80% of pairs were in order, and changes were worse than predicting none. A melt compensates each charge and these cells don't, and the errors follow the defect's charge, by about 1 eV for each unit.", "definitions": "A level is the Fermi level at which two relaxed charges are equal in energy, whatever barrier lies between them. A vertical level keeps the atoms of its first charge, and has no attraction between electron and hole. Each method's edges are its own highest filled and lowest empty levels of the same cell with nothing added. They can be tail states, and they and the film's own traps can lie on the miscoordinated atoms that a fast quench leaves. U is the level at which a charge gains an electron less that at which it loses one. It is given only at sites where every carrier is on or beside the defect, and the spin on the As changes in both steps with no bond between anions made or broken, so its mean needn't be the difference of the mean levels. A carrier counts as spread if under about half of it lies in a sphere of 15 atoms' volume. So small a cell can't hold a shallow, hydrogen-like state. A state with no unpaired electron is spin-restricted. Each method has its own state of each charge, which is the lowest that it found, except that one with a spread carrier has to be 0.7 eV lower to count, and one with a carrier trapped elsewhere 0.5 eV. Charges that weren't tried can be lower, as the film itself can trap further carriers. A bond is any contact within 0.45 Å of the covalent radii's sum that no third atom bridges at over 80°. Formation energies have the Fermi level at the method's own valence edge, and exchange atoms with black As and fcc Al. They leave out what the glass itself gained, where undoing the defect shows a gain. If the As held all the change, its formal valence would be the charge plus 3. An atom's spin or share is that in its Voronoi cell.", "charges_tried": ["+2", "+1", "0", "−1"], "site": "2 of 6", "place_angstrom": [5.43, 4.01, 4.84], "bonds_of_the_Al_that_was_there_in_r2scan": "O at 1.83, O at 1.88, O at 1.89, O at 1.95, O at 2.06, O at 2.07 Å", "the_host_cells_atoms_by_number_of_bonds_in_r2scan": {"Al": {"4": 13, "5": 8, "6": 7}, "Hf": {"6": 6, "7": 7, "8": 1}, "O": {"2": 2, "3": 49, "4": 19}}, "structure_before_relaxing_made_from_the_r2scan_host": {"lattice_angstrom": [[10.732, -0.236, -0.228], [-0.23, 10.615, 0.02], [-0.227, 0.023, 10.949]], "positions_angstrom": {"Al1": [4.7, 9.43, 9.65], "Al2": [2.92, 1.14, 8.83], "Al3": [5.49, 3.4, 0.52], "Al4": [5.31, 6.59, 3.25], "Al5": [2.24, 4.52, 8.93], "Al6": [5.73, 9.26, 7.14], "Al7": [6.22, 8.2, 0.74], "Al8": [2.58, 7.55, 4.81], "Al9": [5.25, 9.54, 4.17], "Al10": [9.05, 7.23, 0.06], "Al11": [7.95, 2.32, 3.15], "Al12": [4.5, 2.11, 3.25], "Al13": [7.86, 7.38, 3.32], "Al14": [5.04, 6.18, 6.59], "Al15": [5.91, 1.43, 9.15], "Al16": [9.43, 2.27, 7.7], "Al17": [-0.6, 1.37, 5.15], "Al18": [4.65, 0.27, 1.13], "Al19": [2.67, 4.89, 3.55], "Al20": [5.08, 3.78, 8.22], "Al21": [10.55, 3.86, 3.59], "Al22": [0.62, 2.43, 10.45], "Al23": [8.09, 4.91, 1.52], "Al24": [1.06, 1.83, 2.57], "Al25": [8.66, 4.99, 9.36], "Al26": [6.66, 6.83, 8.88], "Al27": [0.74, 5.28, 6.14], "Hf28": [8.53, -0.19, 9.1], "Hf29": [0.55, 10.45, 7.16], "Hf30": [2.9, 3.01, 6.3], "Hf31": [6.69, 1.67, 5.87], "Hf32": [3.79, 6.57, 0.07], "Hf33": [2.6, 7.97, 8.03], "Hf34": [10.46, 7.96, 4.89], "Hf35": [9.47, 9.7, 1.72], "Hf36": [1.23, 9.52, 10.48], "Hf37": [2.37, 10.08, 3.18], "Hf38": [0.43, 5.35, 0.76], "Hf39": [8.85, 2.06, 0.38], "Hf40": [9.8, 7.6, 8.19], "Hf41": [8.47, 5.2, 6.17], "O42": [7.37, 1.32, 10.04], "O43": [5.61, 3.12, 9.79], "O44": [8.56, 1.0, 2.12], "O45": [9.34, 3.96, -0.15], "O46": [6.26, 10.12, 8.63], "O47": [1.96, 6.53, 0.77], "O48": [9.52, 6.05, 1.44], "O49": [4.96, 7.33, 1.59], "O50": [9.13, 8.64, 3.42], "O51": [10.24, 9.81, 8.72], "O52": [1.07, 6.51, 4.94], "O53": [5.51, 7.72, 10.0], "O54": [2.69, 1.59, 3.19], "O55": [4.2, 3.96, 3.42], "O56": [10.38, 6.22, 6.79], "O57": [1.9, 4.11, 4.96], "O58": [4.45, 4.78, 0.48], "O59": [4.18, 9.16, 7.9], "O60": [0.35, -0.11, 5.1], "O61": [10.02, 4.21, 5.24], "O62": [8.95, 3.92, 7.9], "O63": [4.89, 0.15, 2.99], "O64": [1.16, 4.1, 10.24], "O65": [5.64, 5.45, 8.22], "O66": [8.44, 1.53, 4.71], "O67": [5.61, 9.82, 0.44], "O68": [3.46, 6.46, 3.61], "O69": [-0.24, 8.7, 0.62], "O70": [7.01, 5.95, 2.56], "O71": [1.09, 4.65, 2.64], "O72": [3.33, 3.12, 8.55], "O73": [2.4, 1.25, 7.08], "O74": [1.44, 8.68, 6.45], "O75": [8.18, 8.29, 9.41], "O76": [8.15, 6.2, 7.97], "O77": [7.16, 3.35, 1.19], "O78": [6.3, 2.51, 3.73], "O79": [7.91, 8.2, 1.21], "O80": [7.03, 3.76, 5.82], "O81": [9.57, 8.8, 6.56], "O82": [0.73, 0.12, 2.37], "O83": [0.29, 2.5, 1.15], "O84": [4.73, 2.02, 1.36], "O85": [9.45, 0.06, -0.01], "O86": [5.92, 10.25, 5.67], "O87": [3.42, 6.95, 6.39], "O88": [2.99, 6.09, 9.05], "O89": [5.65, 2.14, 7.56], "O90": [9.93, 6.18, 9.88], "O91": [-0.16, 1.77, 6.82], "O92": [1.49, 4.33, 7.38], "O93": [4.53, 2.18, 5.2], "O94": [6.24, 8.18, 3.67], "O95": [9.89, 1.83, 9.33], "O96": [4.4, 0.63, 9.7], "O97": [8.98, 3.76, 2.75], "O98": [2.82, 10.04, 1.22], "O99": [1.99, 10.06, 8.61], "O100": [8.11, 1.12, 7.39], "O101": [6.15, 7.59, 7.14], "O102": [7.46, 5.95, 10.43], "O103": [1.76, 1.18, 10.21], "O104": [3.13, 8.56, 10.18], "O105": [1.31, 8.53, 3.74], "O106": [0.9, 7.92, 9.18], "O107": [0.13, 2.37, 3.92], "O108": [3.63, 9.02, 4.52], "O109": [5.69, 5.81, 4.9], "O110": [8.69, 6.62, 4.74], "O111": [4.43, 4.34, 6.48], "As112": [5.43, 4.01, 4.84]}}, "gap_in_hse06_ev": 5.89, "gap_in_r2scan_ev": 4.81, "levels": [{"charges": "+2/+1", "above_valence_edge_in_hse06_ev": 3.4, "below_conduction_edge_in_hse06_ev": 2.49, "above_valence_edge_in_r2scan_ev": 2.27}, {"charges": "+1/0", "above_valence_edge_in_hse06_ev": 1.68, "below_conduction_edge_in_hse06_ev": 4.2, "above_valence_edge_in_r2scan_ev": 0.87}, {"charges": "0/−1", "above_valence_edge_in_hse06_ev": 4.16, "below_conduction_edge_in_hse06_ev": 1.72, "above_valence_edge_in_r2scan_ev": 3.32}, {"charges": "+2/0", "above_valence_edge_in_hse06_ev": 2.54, "below_conduction_edge_in_hse06_ev": 3.35, "above_valence_edge_in_r2scan_ev": 1.57}], "vertical_levels": [{"from_charge": "+2", "to_charge": "+1", "above_valence_edge_in_hse06_ev": 5.54, "below_conduction_edge_in_hse06_ev": 0.34}, {"from_charge": "+1", "to_charge": "+2", "above_valence_edge_in_hse06_ev": 0.32, "below_conduction_edge_in_hse06_ev": 5.57}, {"from_charge": "+1", "to_charge": "0", "above_valence_edge_in_hse06_ev": 3.36, "below_conduction_edge_in_hse06_ev": 2.53}, {"from_charge": "0", "to_charge": "+1", "above_valence_edge_in_hse06_ev": 0.14, "below_conduction_edge_in_hse06_ev": 5.74}, {"from_charge": "0", "to_charge": "−1", "above_valence_edge_in_hse06_ev": 6.31, "below_conduction_edge_in_hse06_ev": -0.43, "notes_on_hse06": ["Here it lies within the conduction band."]}, {"from_charge": "−1", "to_charge": "0", "above_valence_edge_in_hse06_ev": 2.15, "below_conduction_edge_in_hse06_ev": 3.74}], "u_by_charge_in_hse06_ev": {"+1": -1.71, "0": 2.48}, "states_in_hse06": [{"charge": "+2", "unpaired_electrons": 0, "lowest_of_the_charges_tried_at_fermi_levels": "below 2.54 eV", "formation_energy_in_r2scan_ev": 2.51, "correction_included_in_hse06_ev": 0.73, "bonds_of_the_added_As": "O at 1.70, O at 1.74, O at 1.79, O at 1.79, O at 1.88 Å", "unpaired_electrons_tried_in_either_method": [0], "starts": {"HSE06": 1, "r²SCAN": 8}, "largest_force_ev_per_angstrom": 0.034, "relaxed_positions_of_atoms_that_moved_over_0.15_angstrom": {"Al8": [2.6, 7.75, 5.0], "Al11": [7.97, 2.12, 3.2], "Al12": [4.62, 2.03, 3.2], "Al14": [5.03, 6.29, 6.71], "Al19": [2.09, 5.47, 3.74], "Al21": [10.38, 3.81, 3.59], "Al23": [7.99, 4.87, 1.69], "Hf31": [6.79, 1.55, 5.87], "O48": [9.4, 5.96, 1.42], "O55": [4.83, 4.03, 3.36], "O63": [4.78, 0.04, 2.9], "O66": [8.57, 1.57, 4.8], "O71": [0.81, 4.83, 2.73], "O78": [6.37, 1.83, 3.75], "O80": [6.93, 3.74, 5.57], "O93": [4.53, 2.41, 5.16], "O97": [8.81, 3.68, 2.85], "O108": [3.62, 9.15, 4.62], "As112": [5.33, 4.1, 4.97]}}, {"charge": "+1", "unpaired_electrons": 1, "carriers": "on or beside the defect", "formation_energy_in_r2scan_ev": 4.78, "correction_included_in_hse06_ev": 0.24, "bonds_of_the_added_As": "O at 1.75, O at 1.84, O at 1.88, O at 2.09 Å", "atoms_with_most_spin": [{"atom": "As112", "spin": 0.3}, {"atom": "O55", "spin": 0.22, "from_the_added_atom_angstrom": 2.1, "bonds": "Al at 1.81, Al at 1.89, As at 2.09 Å"}, {"atom": "O70", "spin": 0.16, "from_the_added_atom_angstrom": 1.9, "bonds": "As at 1.88, Al at 1.93, Al at 1.97 Å"}, {"atom": "O80", "spin": 0.13, "from_the_added_atom_angstrom": 1.8, "bonds": "As at 1.84, Hf at 2.16, Hf at 2.40 Å"}], "unpaired_electrons_tried_in_either_method": [1], "starts": {"HSE06": 2, "r²SCAN": 16}, "largest_force_ev_per_angstrom": 0.031, "relaxed_positions_of_atoms_that_moved_over_0.15_angstrom": {"Al3": [5.57, 3.35, 0.33], "Al4": [4.75, 7.28, 3.37], "Al9": [5.38, 9.72, 4.06], "Al15": [6.12, 1.43, 8.89], "Al16": [9.21, 2.28, 7.78], "Al18": [4.65, 0.36, 0.87], "Al23": [8.2, 4.77, 1.35], "Hf31": [6.39, 1.82, 5.71], "Hf37": [2.47, 10.15, 3.05], "Hf41": [8.61, 5.31, 6.23], "O42": [7.28, 1.12, 10.17], "O43": [5.87, 3.1, 9.61], "O47": [2.06, 6.4, 0.77], "O52": [0.94, 6.6, 4.96], "O55": [4.25, 4.0, 3.21], "O58": [4.59, 4.77, 0.22], "O60": [0.18, -0.1, 5.21], "O66": [8.35, 1.6, 4.82], "O68": [3.18, 6.48, 3.55], "O70": [7.13, 5.7, 2.71], "O73": [2.29, 1.37, 7.14], "O78": [6.31, 2.28, 3.6], "O79": [7.89, 8.05, 1.32], "O80": [6.99, 4.12, 5.42], "O89": [5.35, 2.17, 7.41], "O91": [-0.4, 1.7, 6.95], "O93": [4.39, 2.01, 5.04], "O94": [6.33, 8.35, 3.51], "O100": [7.73, 1.36, 7.6], "O105": [1.4, 8.73, 3.9], "O108": [3.9, 8.74, 4.19], "O109": [5.48, 6.14, 4.7], "O111": [4.37, 4.44, 6.59], "As112": [6.09, 4.7, 3.91]}}, {"charge": "0", "unpaired_electrons": 0, "carriers": "on or beside the defect", "lowest_of_the_charges_tried_at_fermi_levels": "above 2.54 eV and below 4.16 eV", "formation_energy_in_r2scan_ev": 5.65, "bonds_of_the_added_As": "O at 1.78, O at 1.91, O at 1.96 Å", "unpaired_electrons_tried_in_either_method": [0, 2], "starts": {"HSE06": 1, "r²SCAN": 32}, "largest_force_ev_per_angstrom": 0.034, "relaxed_positions_of_atoms_that_moved_over_0.15_angstrom": {"Al3": [5.57, 3.35, 0.3], "Al4": [4.74, 7.32, 3.38], "Al9": [5.38, 9.77, 4.07], "Al11": [7.99, 2.18, 3.2], "Al15": [6.12, 1.41, 8.89], "Al16": [9.23, 2.29, 7.79], "Al18": [4.63, 0.36, 0.85], "Al23": [8.16, 4.82, 1.32], "Hf30": [3.05, 3.03, 6.25], "Hf31": [6.44, 1.92, 5.74], "Hf37": [2.46, 10.15, 3.04], "O42": [7.26, 1.11, 10.21], "O43": [5.89, 3.1, 9.59], "O47": [2.07, 6.39, 0.77], "O52": [0.94, 6.59, 4.94], "O54": [2.69, 1.66, 3.03], "O55": [4.3, 4.08, 3.11], "O57": [2.04, 4.17, 4.94], "O58": [4.6, 4.77, 0.2], "O60": [0.2, -0.1, 5.21], "O63": [4.77, 0.18, 2.86], "O68": [3.17, 6.5, 3.54], "O73": [2.28, 1.37, 7.13], "O78": [6.31, 2.1, 3.61], "O80": [7.13, 3.84, 5.92], "O89": [5.27, 2.09, 7.43], "O91": [-0.4, 1.69, 6.97], "O93": [4.38, 2.09, 5.01], "O94": [6.31, 8.4, 3.48], "O95": [9.75, 1.79, 9.4], "O100": [7.73, 1.37, 7.66], "O105": [1.38, 8.72, 3.89], "O108": [3.89, 8.77, 4.21], "O109": [5.48, 6.15, 4.66], "O110": [8.54, 6.62, 4.78], "O111": [4.4, 4.44, 6.59], "As112": [6.04, 4.72, 3.75]}}, {"charge": "−1", "unpaired_electrons": 1, "carriers": "on or beside the defect", "lowest_of_the_charges_tried_at_fermi_levels": "above 4.16 eV", "formation_energy_in_r2scan_ev": 8.97, "correction_included_in_hse06_ev": 0.0, "bonds_of_the_added_As": "O at 1.86, O at 1.96, O at 2.23 Å", "atoms_with_most_spin": [{"atom": "As112", "spin": 0.59}], "other_minima": [{"uncorrected_energy_over_this_in_hse06_ev": 0.05, "unpaired_electrons": 1}], "unpaired_electrons_tried_in_either_method": [1], "starts": {"HSE06": 2, "r²SCAN": 25}, "largest_force_ev_per_angstrom": 0.022, "relaxed_positions_of_atoms_that_moved_over_0.15_angstrom": {"Al3": [5.59, 3.35, 0.33], "Al4": [4.77, 7.26, 3.4], "Al9": [5.38, 9.75, 4.08], "Al15": [6.14, 1.41, 8.91], "Al16": [9.26, 2.29, 7.79], "Al18": [4.64, 0.35, 0.87], "Al23": [8.25, 4.85, 1.36], "Hf30": [3.02, 3.04, 6.21], "Hf31": [6.41, 1.94, 5.71], "Hf37": [2.47, 10.07, 3.02], "O42": [7.29, 1.13, 10.22], "O43": [5.9, 3.11, 9.61], "O47": [2.11, 6.45, 0.8], "O55": [3.96, 3.86, 3.15], "O58": [4.64, 4.79, 0.23], "O60": [0.2, -0.1, 5.2], "O63": [4.78, 0.14, 2.85], "O68": [3.19, 6.45, 3.59], "O70": [7.32, 5.93, 2.57], "O72": [3.36, 3.15, 8.7], "O73": [2.28, 1.4, 7.14], "O78": [6.26, 2.13, 3.61], "O80": [7.13, 3.82, 5.94], "O89": [5.32, 2.09, 7.45], "O91": [-0.4, 1.69, 6.94], "O93": [4.35, 2.0, 5.06], "O94": [6.34, 8.4, 3.49], "O98": [2.81, 10.07, 1.06], "O100": [7.78, 1.34, 7.68], "O105": [1.39, 8.67, 3.9], "O108": [3.9, 8.73, 4.21], "O109": [5.56, 6.19, 4.74], "O110": [8.59, 6.71, 4.91], "As112": [5.92, 4.89, 3.46]}}]}